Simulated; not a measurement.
{"formula": "Cu3Mo2O9", "space_group": "Pnma", "property": "Bader charges", "method": {"name": "r²SCAN+U (U = 3 eV on Cu and 2.7 eV on Mo), with Bader's analysis of the density", "program": "our DFT code", "known_error": "In our tests on over 100 crystals, our DFT code's and VASP's mean charges of an element differed by 0.01 e in the median, and by about 0.3 e at most, in perchlorates, where our DFT code's match a calculation with all the electrons."}, "notes": ["Sites are numbered by element in the order of the structure's list, and are given only where an element's atoms differ by 0.05 e or more.", "A Bader charge is not an oxidation state: in a salt it's usually smaller, and in an alloy it also counts how the atoms share the space.", "Our own script averages the atoms' charges, and gives any maximum of the density on a bond between two like atoms of a non-metal or metalloid to those atoms.", "The remaining notes are on the crystal's structure and ground state.", "In our tests on ten oxides and oxychlorides of divalent Cu, the gap in r²SCAN with a U missed measured ones by 0.4 eV on average, and was from 1.0 too narrow to 0.4 too wide.", "r²SCAN+U can choose the wrong magnetic order, or give one to a crystal that really has none."], "values": {"mean_charges_e": {"Cu": 1.31, "Mo": 2.77, "O": -1.05}, "charges_of_unlike_sites_e": {"O1": -1.06, "O2": -1.12, "O3": -1.04, "O4": -0.94, "O5": -1.01, "O6": -1.08, "O7": -1.07}, "mean_basin_volumes_Å3": {"Cu": 9.9, "Mo": 11.2, "O": 15.7}}, "structure": {"cell": {"a": 7.74, "b": 6.869, "c": 14.609}, "sites": [["Cu", "4a", 0, 0, 0], ["Cu", "4c", 0.1582, 0.25, 0.1366], ["Cu", "4c", 0.2992, 0.25, 0.9342], ["Mo", "4c", 0.1434, 0.25, 0.3834], ["Mo", "4c", 0.2457, 0.25, 0.6616], ["O", "4c", 0.0406, 0.25, 0.6078], ["O", "4c", 0.0911, 0.25, 0.0095], ["O", "4c", 0.1857, 0.25, 0.2653], ["O", "4c", 0.2158, 0.25, 0.778], ["O", "4c", 0.4226, 0.25, 0.0972], ["O", "8d", 0.1315, 0.5384, 0.1278], ["O", "8d", 0.2365, 0.037, 0.4334]], "relaxed_in": "r²SCAN+U (U = 3 eV on Cu and 2.7 eV on Mo)", "starting_structure": "a measured one from the Crystallography Open Database"}, "ground_state": {"method": "r²SCAN+U", "program": "our DFT code", "energy_above_hull_meV_per_atom": 9, "magnetic_order": "antiferromagnetic"}, "run_times": {"this_property": ["Our DFT code, r²SCAN+U single point with Bader charges (56 atoms, 60 k-points, spin-polarised): 7.7 min on 16 vCPUs (AMD EPYC)."]}}